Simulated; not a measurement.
{"formula": "Ti2AlN", "space_group": "P6_3/mmc", "property": "dilute substitutional solute", "of": {"solute": "Fe"}, "method": {"name": "r²SCAN supercell, relaxed in a fixed cell and corrected for its strain", "program": "dft", "known_error": "In pure non-magnetic metals, plain r²SCAN missed 22 measured heats of solution by 0.13 eV on average and up to 0.5, 32 changes of volume by 0.6 Å³ and up to 3.8, with transition metals' the worst, and 18 bindings with a vacancy by 0.07 eV and up to 0.2, and all three heats at saturation were 0.3 to 0.7 eV too high; no compound was checked."}, "notes": ["Those differ slightly, which adds to the error of any difference between the runs, and can by itself fail a check.", "One atom of Fe took the place of one of Al or Ti or N in a supercell of 96 atoms that repeats every 10.3 Å, and the atoms were relaxed in the fixed cell. Each of three unlike sites was calculated.", "No site between the atoms was calculated. Each relaxation kept its starting symmetry, so a lower form with less would have been missed. Zero-point motion and the entropy of vibrations are left out."], "structure": {"cell": {"a": 2.976, "c": 13.622}, "sites": [["Ti", "4f", "1/3", "2/3", 0.5856], ["Al", "2c", "1/3", "2/3", 0.25], ["N", "2a", 0, 0, 0]], "relaxed_in": "r²SCAN", "starting_structure": "a calculated one from the Materials Project"}, "values": {"replaces": "Al", "heat_of_solution_from_its_element_eV": 0.56, "chemical_potential_of_the_replaced_atom_for_that_heat_from_its_element_eV": -0.78, "heat_of_solution_at_saturation_eV": 0.7, "change_of_volume_Å3_per_solute_atom": -1.4, "solute_moment_μB": 2.9}, "ground_state": {"method": "r²SCAN", "program": "dft", "energy_above_hull_meV_per_atom": 0, "magnetic_order": "none"}, "notes_on_the_results": {"notes": ["Its heat of solution on Al is 0.56 eV, counted from ferromagnetic bcc Fe (space group Im-3m). That is for the growth of the host that favours the solute most, with a chemical potential, counted from the element at 0 K, of −0.78 eV for Al, in equilibrium with solid Ti₂N from the Materials Project. It would be 1.61 eV on Ti and 4.09 eV on N, in the growth that favours each. So those differences aren't site preferences. In a growth in which the host is poorest in Al, the Fe prefers the site of Al to that of Ti by 1.54 eV. In a growth in which the host is poorest in Ti, the Fe prefers the site of Al to that of Ti by 0.56 eV. In a growth in which the host is poorest in N, the Fe prefers the site of Al to that of Ti by 1.47 eV. At saturation the heat on Al is 0.70 eV, with chemical potentials, counted from the elements at 0 K, of −0.14 eV for Fe and −0.78 eV for Al, in equilibrium with solid TiFe₂ (structure by analogy), solid Ti₆N₅ from Alexandria and solid Ti₂N from the Materials Project. That heat depends on how stable solid TiFe₂ and solid Ti₆N₅ really are, for which only a predicted structure was used. The higher that is, the less dissolves. r²SCAN puts the magnetic metal Fe too low in energy beside many of its compounds, so a heat that is counted from it may be some tenths of an eV too high, above all where the solute loses its moment.", "Relaxing moves the nearest atoms: 6 Ti by 0.01 Å inwards on average; 6 Al by 0.06 Å inwards on average. By the cell's stress and the host's bulk modulus, each atom of Fe would shrink the crystal by 1.4 Å³, or 11% of a mean atom's volume. The Fe has a moment of 2.94 μB. A real solute's may fluctuate or be screened, which this calculation can't show, and its size and heat depend on it. The cell has a net moment of 2.06 μB, along the solute's."]}, "run_times": {"this_property": ["Choice of a supercell: 2 s on 16 vCPUs (Intel Xeon).", "r²SCAN single point, 3 runs (8 atoms, 2,160 k-points): 15 to 16 s each on 4 vCPUs, summing to 46 s.", "r²SCAN single point, 5 runs (96 atoms): from 76 s (18 k-points, spin-polarised) to 5.8 min (180 k-points, spin-polarised) on 16 vCPUs (AMD EPYC), summing to 12 min.", "r²SCAN relaxation in a fixed cell, 10 runs (96 atoms, 18 k-points): from 37 s (4 steps) to 2.9 min (spin-polarised, 5 steps) on 16 vCPUs (AMD EPYC), summing to 18 min.", "r²SCAN single point (96 atoms, 180 k-points, spin-polarised): 59 min on 16 vCPUs (AMD EPYC).", "Together these used 24 vCPU-hours.", "Its runs, timed or not, include those on the perfect crystal, but not any shared ones behind its elements' energies and its competing phases."]}}